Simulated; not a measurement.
{"formula": "Rb2LiInF6", "space_group": "Fm-3m", "property": "band gap", "method": {"name": "HSE06, without phonons or spin–orbit coupling, but for the values that name the coupling", "program": "dft"}, "structure": {"cell": {"a": 8.382}, "sites": [["Rb", "8c", 0.25, 0.25, 0.25], ["Li", "4a", 0, 0, 0], ["In", "4b", 0.5, 0.5, 0.5], ["F", "24e", 0.2512, 0, 0]], "relaxed_in": "r²SCAN", "starting_structure": "a calculated one from the Materials Project"}, "values": {"band_gap_eV": 7.85, "gap_type": "direct", "valence_top_at": "Γ", "conduction_bottom_at": "Γ", "least_direct_gap_eV": 7.85, "band_gap_with_spin_orbit_eV": 7.83}, "ground_state": {"method": "r²SCAN", "program": "dft", "energy_above_hull_meV_per_atom": 0, "band_gap_eV": 6.51, "magnetic_order": "none"}, "notes_on_the_results": {"notes": ["The gap with spin–orbit coupling is HSE06's, less the 0.02 eV that the coupling takes from the gap in r²SCAN on this structure."], "on_the_method": {"known_error": "In our tests on 19 halides to which it gave over 6 eV, HSE06 was 2 eV narrower than the measured gap on average."}}, "run_times": {"this_property": ["HSE06 single point (10 atoms, 4×4×4 k-mesh): 18 s on 16 vCPUs (Intel Xeon).", "r²SCAN+SOC single point with band energies (10 atoms, 4×4×4 k-mesh, with a search for the band edges over many further k-points): 4 s on 16 vCPUs (AMD EPYC).", "Together these used 5.9 vCPU-minutes.", "Of these, the runs added for a study of the band edges with spin–orbit coupling (methods run: r²SCAN+SOC) used 64 vCPU-seconds.", "A calculation may also rest on runs that weren't added for it."]}}